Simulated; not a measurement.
{"material": "amorphous ZrO₂", "defect": "interstitial Ca", "method": "These results are calculated by density functional theory, in the hybrid HSE06 unless a key names another functional. The film is modelled by 6 periodic cells, with no surface, which were chosen from 12 for a low energy and a wide gap. First the learned potential PET-MAD-S 1.6 quenched them from the melt at about 70 K/ps, with springs to keep hot anions from pairing. r²SCAN then aged each by keeping whichever of over 100 local disturbances lowered it, and r²SCAN+rVV10 relaxed it to zero stress. Plain r²SCAN then relaxed its atoms once more. Each site is a random hollow of a cell. The film only relaxes about the defect, and isn't melted or annealed with it, so an impurity that was there during growth may be bonded otherwise. The search can move the defect by a bond or more, and to another place at each charge. Our plane-wave PAW DFT code relaxed each charge at fixed volume and spin, first in r²SCAN (500 eV) from distorted starts and from the neighbouring charges' structures, and then in HSE06 (450 eV) from the best of those, at Γ. Spin–orbit coupling and zero-point motion are left out. Charged cells have Kumagai and Oba's correction, and vertical levels that of Gake et al., both in our own code, with the film's dielectric constants from perturbation theory in r²SCAN, at Γ in one to three of its cells.", "known_error": "In our tests, mostly on vacancies, H and main-group guests in oxides and nitrides, a site's thermodynamic level in HSE06 moved by 0.05 eV in VASP at the same structures (root mean square), by 0.2 in a cell four times as large, and by 0.2 with 60% more starts, which moved a mean of six sites by 0.1. Most hardly moved, and a few by 1 eV or more. Those starts moved HSE06's vertical levels by 0.4 eV, and formation energies in both HSE06 and r²SCAN by 0.2, apart from two sites in Si₃N₄. Where we compared them, HSE06's gaps of such cells lay from about 1.5 eV under measured ones (SiO₂ and AlN) to about 1 over (Nb₂O₅), so whether a level near an edge is in a real film's gap isn't settled.", "check_against_measurements": "In HSE06, eleven vertical levels in amorphous oxides were 0.9 eV from measured absorption, photoemission and detrapping energies (root mean square), which misses our bar of 0.6, though an absorption also has the attraction that these leave out. The error in a change was 1.2 eV, against 2.1 for predicting none. HSE06's thermodynamic levels in two silicate glasses failed against redox potentials in melts: under 80% of pairs were in order, and changes were worse than predicting none. A melt compensates each charge and these cells don't, and the errors follow the defect's charge, by about 1 eV for each unit.", "definitions": "A level is the Fermi level at which two relaxed charges are equal in energy, whatever barrier lies between them. A vertical level keeps the atoms of its first charge, and has no attraction between electron and hole. Each method's edges are its own highest filled and lowest empty levels of the same cell with nothing added. They can be tail states, and they and the film's own traps can lie on the miscoordinated atoms that a fast quench leaves. U is the level at which a charge gains an electron less that at which it loses one. It is given only at sites where every carrier is on or beside the defect, and the spin on the Ca changes in both steps with no bond between anions made or broken, so its mean needn't be the difference of the mean levels. A carrier counts as spread if under about half of it lies in a sphere of 15 atoms' volume. So small a cell can't hold a shallow, hydrogen-like state. A state with no unpaired electron is spin-restricted. Each method has its own state of each charge, which is the lowest that it found, except that one with a spread carrier has to be 0.7 eV lower to count, and one with a carrier trapped elsewhere 0.5 eV. Charges that weren't tried can be lower, as the film itself can trap further carriers. A bond is any contact within 0.45 Å of the covalent radii's sum that no third atom bridges at over 80°. Formation energies have the Fermi level at the method's own valence edge, and exchange atoms with fcc Ca. They leave out what the glass itself gained, where undoing the defect shows a gain. If the Ca held all the change, its formal valence would be the charge.", "charges_tried": ["+2", "+1", "0"], "sites": 6, "levels": [{"charges": "+2/+1", "above_valence_edge_in_hse06_ev": {"mean": 4.34, "standard_deviation": 0.15, "sites": 6}, "below_conduction_edge_in_hse06_ev": {"mean": 0.87, "standard_deviation": 0.09, "sites": 6}, "above_valence_edge_by_site_in_hse06_ev": [4.54, 4.33, 4.33, 4.07, 4.38, 4.36], "above_valence_edge_where_all_carriers_are_on_or_beside_the_defect_in_hse06_ev": {"mean": 4.33, "sites": 1}, "above_valence_edge_in_r2scan_ev": {"mean": 3.48, "standard_deviation": 0.15, "sites": 6}, "notes_on_hse06": ["At 5 of the 6 sites a carrier lies mainly on the film's atoms beyond the defect's first neighbours at charge +1, in a trap that the film has anyway or that the defect made.", "At 1 of the 6 sites the spin changes on the atoms beside the Ca, and hardly on the Ca itself."]}, {"charges": "+1/0", "above_valence_edge_in_hse06_ev": {"mean": 4.54, "standard_deviation": 0.1, "sites": 6}, "below_conduction_edge_in_hse06_ev": {"mean": 0.67, "standard_deviation": 0.12, "sites": 6}, "above_valence_edge_by_site_in_hse06_ev": [4.63, 4.6, 4.36, 4.52, 4.6, 4.5], "above_valence_edge_in_r2scan_ev": {"mean": 3.71, "standard_deviation": 0.08, "sites": 6}, "notes_on_hse06": ["At 5 of the 6 sites a carrier lies mainly on the film's atoms beyond the defect's first neighbours at charge +1 and 0, in a trap that the film has anyway or that the defect made.", "At 1 of the 6 sites a carrier lies mainly on the film's atoms beyond the defect's first neighbours at charge 0, in a trap that the film has anyway or that the defect made."]}], "vertical_levels": [{"from_charge": "+1", "to_charge": "+2", "above_valence_edge_in_hse06_ev": {"mean": 3.41, "sites": 1}, "below_conduction_edge_in_hse06_ev": {"mean": 1.74, "sites": 1}, "above_valence_edge_by_site_in_hse06_ev": [null, null, 3.41, null, null, null], "notes_on_hse06": ["At 5 of the 6 sites there is no value, as a carrier lay away from the defect, the orbital nearest the gap wasn't the defect's, the changed state wasn't found on it, or a calculation failed. The mean leaves such sites out."]}], "states_in_hse06": [{"charge": "+2", "sites_where_it_is_the_lowest_of_the_charges_tried_somewhere_in_the_gap": 6, "sites_by_unpaired_electrons": {"0": 6}, "bonds_of_the_added_Ca": {"O": {"mean_number": 6.8, "mean_length_angstrom": 2.4}}, "formation_energy_in_r2scan_ev": {"mean": -7.45, "standard_deviation": 0.78, "sites": 6}}, {"charge": "+1", "sites_by_where_its_carriers_lie": {"some trapped elsewhere in the film": 5, "on or beside the defect": 1}, "sites_where_it_is_the_lowest_of_the_charges_tried_somewhere_in_the_gap": 6, "sites_by_unpaired_electrons": {"1": 6}, "sites_by_element_with_most_spin": {"Zr": 6}, "the_guests_spin_and_bonds_are_of": "the 1 of these sites with no carrier elsewhere", "spin_on_the_added_Ca_where_the_state_has_unpaired_electrons": {"mean": 0.08, "sites": 1}, "bonds_of_the_added_Ca": {"O": {"mean_number": 6.0, "mean_length_angstrom": 2.32}}, "formation_energy_in_r2scan_ev": {"mean": -3.97, "standard_deviation": 0.76, "sites": 6}}, {"charge": "0", "sites_by_where_its_carriers_lie": {"some trapped elsewhere in the film": 6}, "sites_where_it_is_the_lowest_of_the_charges_tried_somewhere_in_the_gap": 6, "sites_by_unpaired_electrons": {"0": 5, "2": 1}, "sites_by_element_with_most_spin": {"Zr": 1}, "spin_on_the_added_Ca_where_the_state_has_unpaired_electrons": {"mean": 0.09, "sites": 1}, "bonds_of_the_added_Ca": {"O": {"mean_number": 7.0, "mean_length_angstrom": 2.41}}, "formation_energy_in_r2scan_ev": {"mean": -0.26, "standard_deviation": 0.74, "sites": 6}}], "film": {"cells": 6, "atoms_in_a_cell": {"O": 72, "Zr": 36}, "atoms_of_all_its_cells_by_number_of_bonds_in_r2scan": {"O": {"2": 12, "3": 262, "4": 156, "5": 2}, "Zr": {"5": 6, "6": 79, "7": 109, "8": 21, "9": 1}}, "density_in_r2scan_rvv10_g_per_cm3": 5.51, "static_dielectric_constant_in_r2scan": 21.55, "electronic_dielectric_constant_in_r2scan": 4.72, "gap_in_hse06_ev": 5.21, "gap_in_r2scan_ev": 4.05, "cells_found_to_trap_one_hole_stably_with_nothing_added_in_hse06": "6 of 6", "level_of_that_hole_above_valence_edge_in_hse06_ev": {"mean": 0.97, "standard_deviation": 0.06, "sites": 6}, "cells_found_to_trap_one_electron_stably_with_nothing_added_in_hse06": "6 of 6", "level_of_that_electron_above_valence_edge_in_hse06_ev": {"mean": 4.61, "standard_deviation": 0.12, "sites": 6}}, "run_times": ["a batch of r²SCAN relaxations in our DFT code, 78 runs (108 to 109 atoms): 10 to 738 s each on 16 vCPUs (AMD EPYC, Intel Xeon).", "a batch of HSE06 relaxations in our DFT code, 32 runs (108 to 109 atoms): 39 to 748 s each on 16 vCPUs (AMD EPYC, Intel Xeon).", "a batch of HSE06 single points in our DFT code (109 atoms): 39 s on 16 vCPUs (AMD EPYC)."]}